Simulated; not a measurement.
{"formula": "BaPd2Sb2", "space_group": "I4/mmm", "property": "surface energy and work function", "of": {"face": "(0 0 1)", "terminations": ["Sb, with 2 Pd at 1.28 Å beneath it as cut", "Ba, with Sb at 1.49 Å beneath it as cut"]}, "method": {"name": "r²SCAN+rVV10 on a slab", "program": "dft", "known_error": "In our r²SCAN tests, work functions were 0.2 eV too low on average and up to 0.7 (37 faces of 16 crystals), and five elements' mean surface energies within 21% of measurement; compounds' are untested."}, "notes": ["The surface stress is rough: in our test on one face of a metal, it went from 0.8 to 1.9 N/m with the mesh and the thickness.", "The cut breaks 18.0 Ba–Pd (3.63 Å), 18.0 Ba–Sb (3.65 Å) and 4.5 Sb–Sb (2.98 Å) bonds per nm², for the two new faces together.", "The slab's two sides differ, so its energy and stress are their means, and any pair of numbers is in the order of the terminations.", "The slab is bare and stoichiometric. A learned potential (PET-OMat) chose its cut and starting positions, from which r²SCAN+rVV10 relaxed it, with its middle held. A reconstruction may have been missed, and no other thickness was tried.", "The values leave out spin–orbit coupling."], "caution": "The crystal's structure or ground state is in some doubt; see the notes after the results.", "structure": {"cell": {"a": 4.715, "c": 11.056}, "sites": [["Ba", "2a", 0, 0, 0], ["Pd", "4d", 0, 0.5, 0.25], ["Sb", "4e", 0, 0, 0.3653]], "relaxed_in": "r²SCAN+rVV10", "starting_structure": "a calculated one from the Materials Project", "slab": {"atoms": 15, "thickness_A": 16.6, "surface_cell": {"a": 4.71, "b": 4.71, "gamma": 90.0}}}, "values": {"mean_surface_energy_J_per_m2": 0.94, "work_function_eV": [4.69, 1.9], "mean_tensile_surface_stress_averaged_over_directions_N_per_m": 0.7, "outer_atoms_move_out_from_slab_middle_A": [{"Sb": -0.02}, {"Ba": -0.33}]}, "ground_state": {"method": "r²SCAN+rVV10", "program": "dft", "energy_above_hull_meV_per_atom": 12, "magnetic_order": "none"}, "notes_on_the_results": {"notes": ["Another cut of this face gives 0.89 J/m².", "The remaining notes are on the crystal's structure and ground state.", "The crystal lies 12 meV per atom above another structure of this formula, one from the Materials Project in space group P4/nmm."]}, "run_times": {"this_property": ["The learned potential PET-OMat, first guess at the structure, which DFT may not use (5 atoms): 8 s on 4 vCPUs (AMD EPYC).", "The learned potential PET-OMat, screening and relaxations of candidate slabs, 3 runs (at most 112 atoms): from 51 s (1 face) to 2.8 min (12 faces) on 16 vCPUs, summing to 4.6 min.", "r²SCAN+rVV10 relaxation in a fixed cell, 5 runs (cell with vacuum): from 31 s (20 atoms, 64 k-points, 4 steps) to 2.3 min (40 atoms, 24 k-points, 6 steps) on 16 vCPUs, summing to 7.2 min.", "r²SCAN+rVV10 single point, 7 runs: from 43 s (15 atoms, 144 k-points, cell with vacuum) to 3.0 min (40 atoms, 54 k-points, cell with vacuum) on 16 vCPUs (Intel Xeon), summing to 9.9 min.", "r²SCAN+rVV10 single point, 3 runs (5 atoms): from 36 s (12×12×12 k-mesh) to 2.2 min (2,160 k-points) on 4 vCPUs (Intel Xeon), summing to 4.9 min.", "Together these used 6.1 vCPU-hours.", "These runs were for 5 cuts of its faces together."]}}